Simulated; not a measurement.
{"formula": "BaTa4O6", "space_group": "P4/mmm", "property": "Bader charges", "method": {"name": "r²SCAN, with Bader's analysis of the density", "program": "our DFT code", "known_error": "In our tests on over 100 crystals, our DFT code's and VASP's mean charges of an element differed by 0.01 e in the median, and by about 0.3 e at most, in perchlorates, where our DFT code's match a calculation with all the electrons."}, "notes": ["Sites are numbered by element in the order of the structure's list, and are given only where an element's atoms differ by 0.05 e or more.", "A Bader charge is not an oxidation state: in a salt it's usually smaller, and in an alloy it also counts how the atoms share the space.", "Our own script averages the atoms' charges, and gives any maximum of the density on a bond between two like atoms of a non-metal or metalloid to those atoms.", "Electrons between the atoms, as in an electride, count as an atom's unless the density has a maximum there.", "The values leave out spin–orbit coupling."], "structure": {"cell": {"a": 4.182, "c": 8.185}, "sites": [["Ba", "1a", 0, 0, 0], ["Ta", "2e", 0, 0.5, 0.5], ["Ta", "2h", 0.5, 0.5, 0.2553], ["O", "1b", 0, 0, 0.5], ["O", "1c", 0.5, 0.5, 0], ["O", "4i", 0, 0.5, 0.2411]], "relaxed_in": "r²SCAN", "starting_structure": "a calculated one from the Alexandria database"}, "values": {"mean_charges_e": {"Ba": 1.6, "Ta": 1.63, "O": -1.35}, "charges_of_unlike_sites_e": {"Ta1": 1.28, "Ta2": 1.97}, "mean_basin_volumes_Å3": {"Ba": 21.7, "Ta": 12.6, "O": 11.9}}, "ground_state": {"method": "r²SCAN", "program": "our DFT code", "energy_above_hull_meV_per_atom": 18, "magnetic_order": "none"}, "run_times": {"this_property": ["Our DFT code, r²SCAN single point with Bader charges (11 atoms, 576 k-points): 26 s on 4 vCPUs (AMD EPYC)."]}}